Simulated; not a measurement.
{"formula": "Ta2CTe2", "space_group": "R-3m", "property": "band gap", "method": {"name": "HSE06, without phonons or spin–orbit coupling, but for the values that name the coupling", "program": "dft", "known_error": "In our tests HSE06 closed several narrow gaps, of up to 0.3 eV, and an optical one of 0.75 eV. A zero can also be false where the real crystal has a lower symmetry."}, "notes": ["The calculation keeps the crystal's symmetry, so it could miss a gap that needs orbitals or charges to order, or atoms to pair."], "values": {"band_gap_eV": 0.0, "band_gap_with_spin_orbit_eV": 0.0}, "structure": {"cell": {"a": 3.42, "c": 29.803}, "sites": [["Ta", "6c", 0, 0, 0.3701], ["C", "3a", 0, 0, 0], ["Te", "6c", 0, 0, 0.2292]], "relaxed_in": "r²SCAN+rVV10", "starting_structure": "a guess, made by putting other elements into another crystal's structure, and relaxing or resizing it with learned potentials"}, "ground_state": {"method": "r²SCAN+rVV10", "program": "dft", "energy_above_hull_meV_per_atom": 9, "band_gap_eV": 0.0, "band_gap_with_spin_orbit_eV": 0.0, "magnetic_order": "none"}, "notes_on_the_results": {"notes": ["When HSE06 is made self-consistent with spin–orbit coupling, any gap is still under 0.05 eV.", "The remaining notes are on the crystal's structure and ground state.", "The crystal lies 9 meV per atom above another structure of this formula, one built by analogy with a form of Ta₂CS₂, in space group P-3m1."]}, "run_times": {"this_property": ["HSE06 single point with band energies (5 atoms, 169 k-points, bands at 12 k-points): 20 s on 16 vCPUs (AMD EPYC).", "HSE06 single point (5 atoms, 169 k-points): 10 s on 16 vCPUs (AMD EPYC).", "HSE06+SOC single point with band energies (5 atoms, 169 k-points, bands at 3 k-points): 93 s on 16 vCPUs (AMD EPYC).", "Together these used 33 vCPU-minutes."]}}